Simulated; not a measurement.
{"formula": "EuPt2Si2", "space_group": "P4/nmm", "property": "Bader charges", "method": {"name": "r²SCAN, with Bader's analysis of the density", "program": "our DFT code", "known_error": "In our tests on over 100 crystals, our DFT code's and VASP's mean charges of an element differed by 0.01 e in the median, and by about 0.3 e at most, in perchlorates, where our DFT code's match a calculation with all the electrons."}, "notes": ["Sites are numbered by element in the order of the structure's list, and are given only where an element's atoms differ by 0.05 e or more.", "A Bader charge is not an oxidation state: in a salt it's usually smaller, and in an alloy it also counts how the atoms share the space.", "Our own script averages the atoms' charges, and gives any maximum of the density on a bond between two like atoms of a non-metal or metalloid to those atoms.", "Electrons between the atoms, as in an electride, count as an atom's unless the density has a maximum there.", "The values leave out spin–orbit coupling.", "The remaining notes are on the crystal's structure and ground state.", "r²SCAN puts Eu's filled 4f levels too high, which narrows the gap of a compound of divalent Eu or closes it, and its volume can be 5% too small. It also binds trivalent Eu too weakly, by about 0.6 eV for each Eu atom beyond its usual error, in our test against measurement.", "r²SCAN can choose the wrong magnetic order in a metal."], "caution": "The crystal's structure or ground state is in some doubt; see the notes after the results.", "structure": {"origin_choice": 2, "cell": {"a": 4.241, "c": 9.887}, "sites": [["Eu", "2c", 0.25, 0.25, 0.2556], ["Pt", "2a", 0.75, 0.25, 0], ["Pt", "2c", 0.25, 0.25, 0.6232], ["Si", "2b", 0.75, 0.25, 0.5], ["Si", "2c", 0.25, 0.25, 0.8695]], "relaxed_in": "r²SCAN", "starting_structure": "a calculated one from the Open Quantum Materials Database"}, "values": {"mean_charges_e": {"Eu": 1.44, "Pt": -1.58, "Si": 0.86}, "charges_of_unlike_sites_e": {"Pt1": -1.21, "Pt2": -1.95, "Si1": 0.91, "Si2": 0.81}, "mean_basin_volumes_Å3": {"Eu": 17.6, "Pt": 23.4, "Si": 12.3}}, "ground_state": {"method": "r²SCAN", "program": "our DFT code", "energy_above_hull_meV_per_atom": 0, "magnetic_order": "antiferromagnetic"}, "notes_on_the_results": {"notes": ["The remaining notes are on the crystal's structure and ground state.", "Spin–orbit coupling takes the ground state's density of states at the Fermi level from 0.68 to 0.96 per eV per atom. So large a change may come from a sharp peak, and is then unreliable."]}, "run_times": {"this_property": ["Our DFT code, r²SCAN single point with Bader charges (20 atoms, 256 k-points, spin-polarised): 81 s on 16 vCPUs (AMD EPYC)."]}}